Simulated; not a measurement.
{"formula": "Hf2Pd9Pt", "space_group": "P4/mmm", "property": "orbital make-up of the electronic states", "method": {"name": "r²SCAN, with Löwdin's projections of the states", "program": "our DFT code", "known_error": "In our tests on 61 crystals, our DFT code and VASP agreed within 0.05 eV on a centre and 1 point on a share nine times in ten, but another choice of orbitals often changes a share by 10 to 60% of itself, and typically moves a centre by 0.1 eV, or by 0.3 for an early metal's d and 0.7 for a metal's p."}, "notes": ["Our DFT code projects the states on free atoms' orbitals, made orthogonal by Löwdin's method, and our own script averages over energy, so counts and shares are approximate.", "A shell's centre is the mean energy of the middle 80% of its filled states, over all its element's atoms, and its marks are the means around their 10% and 90% points. Its count includes its share of the bonds, so a formally empty shell has one too.", "Energies are from the Fermi level, and states are counted down to −12 eV, or −17 for Hf 5d. A shell may have gaps between its marks, so its centre is a mean and needn't be a level. Weight in a distant band can pull a mark far out, and the centre too.", "Densities of states are of both spins, and are converged to about 5%, except beside narrow peaks and in dips. Those at the Fermi level are averaged over about 0.1 eV, so beside a steep edge they take in its tail.", "The rest of the states lies in shells that aren't named, such as most elements' outer s, or in no orbital, as between the atoms. Most metals' empty p shells aren't projected on, so their neighbours' counts and shares take in part of that weight.", "These states are calculated without spin–orbit coupling, which would split Hf 5d and Pt 5d."], "structure": {"cell": {"a": 3.964, "c": 11.889}, "sites": [["Hf", "2g", 0, 0, 0.3284], ["Pd", "1c", 0.5, 0.5, 0], ["Pd", "2e", 0, 0.5, 0.5], ["Pd", "2h", 0.5, 0.5, 0.3345], ["Pd", "4i", 0, 0.5, 0.1693], ["Pt", "1a", 0, 0, 0]], "relaxed_in": "r²SCAN", "starting_structure": "a calculated one from the Alexandria database"}, "values": {"filled_shells": {"Hf 5d": {"electrons_per_atom": 2.7, "centre_eV": -3.31, "lower_mark_eV": -5.3, "upper_mark_eV": -0.9}, "Pd 4d": {"electrons_per_atom": 9.3, "centre_eV": -2.99, "lower_mark_eV": -4.9, "upper_mark_eV": -0.9}, "Pt 5d": {"electrons_per_atom": 9.1, "centre_eV": -2.44, "lower_mark_eV": -4.7, "upper_mark_eV": -0.4}}, "states_at_the_fermi_level_per_eV_per_atom": 0.53, "mean_states_per_eV_per_atom_in_ranges_from_the_fermi_level": {"−1.5 to 0 eV": 1.13, "−0.3 to 0 eV": 0.64, "0 to 0.3 eV": 0.35, "0 to 1.5 eV": 0.24}, "shares_at_the_fermi_level_percent": {"Pd 4d": 45, "Pt 5d": 22, "Hf 5d": 12, "the rest": 21}, "states_at_the_fermi_level_per_eV_per_atom_of_its_element": {"Hf 5d": 0.38, "Pd 4d": 0.32, "Pt 5d": 1.38}}, "ground_state": {"method": "r²SCAN", "program": "our DFT code", "energy_above_hull_meV_per_atom": 53, "magnetic_order": "none"}, "notes_on_the_results": {"notes": ["Within 1.5 eV of the Fermi level the density of states, per eV and atom and averaged over about 0.1 eV, is highest (1.42) at −0.45 eV. Within 1.5 eV of the Fermi level it is lowest (0.11) at +1.25 eV."]}, "run_times": {"this_property": ["Our DFT code, r²SCAN single point with density of states (12 atoms, 243 k-points, 1,734-point k-mesh for the density of states): 16 s on 16 vCPUs (AMD EPYC)."]}}